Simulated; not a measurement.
{"formula": "Rb2YPuO6", "space_group": "Fm-3m", "property": "magnetic ground state among collinear orders", "method": {"name": "r²SCAN", "program": "dft", "known_error": "On compounds of Ce, Yb and the actinides in our tests, it told rightly whether a magnet has a net moment or is an antiferromagnet in 29 of 41, and gave moments to 30 of 43 that have no magnetic order."}, "notes": ["The moments are spins alone, and a site's is that within a sphere whose radius is about 0.4 of its atom's shortest bond.", "The values with spin–orbit coupling rest on a further run, with no atom moved and the spins started along c. All the others leave it out. A small change in an actinide's spin doesn't show that the coupling matters little.", "A partly filled 5f shell has several states in r²SCAN, and a calculation can end in one that is up to 0.1 eV per atom above the lowest, with another gap and another ranking of the magnetic orders.", "The moments on plutonium are the spins alone, without the orbital moment, which opposes the spin and is usually as large or larger. The real moments on plutonium, and their order, may be quite different, or they may vanish.", "r²SCAN puts the filled 5f levels of plutonium too high and the empty ones too low, so the real gap may be much wider than r²SCAN's, as it was by 1.5 to 2 eV in our tests of three dioxides.", "With spin–orbit coupling a gap in r²SCAN is usually too narrow, so it needn't be nearer the real one than the gap without."], "caution": "Some of these results are doubtful; see the notes after them.", "structure": {"cell": {"a": 8.568}, "sites": [["Rb", "8c", 0.25, 0.25, 0.25], ["Y", "4a", 0, 0, 0], ["Pu", "4b", 0.5, 0.5, 0.5], ["O", "24e", 0.2653, 0, 0]], "relaxed_in": "r²SCAN", "starting_structure": "a calculated one from the Alexandria database"}, "values": {"magnetic_order": "antiferromagnetic", "kind_of_order_is_decided_in_this_method": true, "net_moment_μB_per_formula_unit": 0.0, "site_moments_μB": {"Pu": [1.18, -1.18], "O": [0.06, -0.06]}, "with_spin_orbit": {"sizes_of_spin_moments_μB": {"Pu": 1.09}}, "without_it_on_the_same_k_points": {"sizes_of_spin_moments_μB": {"Pu": 1.18}}, "list_of_orders": [{"order": "the ground state's order (spins opposed in half of the Pu–Pu pairs at 6.06 Å)", "energy_meV_per_magnetic_atom": -2.7}, {"order": "parallel spins", "energy_meV_per_magnetic_atom": 0}, {"order": "spins opposed in 2/3 of the Pu–Pu pairs at 6.06 Å", "energy_meV_per_magnetic_atom": 0.4}, {"order": "no moments", "energy_meV_per_magnetic_atom": 706}]}, "ground_state": {"method": "r²SCAN", "program": "dft", "energy_above_hull_meV_per_atom": 0}, "notes_on_the_results": {"notes": ["By their coarse meshes of k-points, the list's energies can be several meV off.", "Spins are opposed in half of the Pu–Pu pairs at 6.06 Å and in all at 8.57 Å. The spins form alternating (111) layers, 4.9 Å apart. With its spins parallel, the net moment is 1.00 μB per formula unit, which counts the spin outside the spheres too.", "This is the lowest state found from four collinear starts. The list's distances and energies, per Pu, are from rougher runs with fewer k-points, on the structure relaxed from parallel spins. With the full k-points, and relaxed only where that promised a gain, this state lies 2.7 meV per Pu below parallel spins. Relaxing this order promised next to no gain, so its structure is the one to which the parallel start relaxed. In the list, the state at +706 is a metal."]}}